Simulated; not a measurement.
{"formula": "ZrRh3", "space_group": "Pm-3m", "property": "relaxed structure and formation energy", "method": {"name": "r²SCAN", "program": "dft", "known_error": "On alloys and other crystals with few anions or none in our tests, it missed measured formation enthalpies by 0.05 eV per atom and volumes by 1.5% on average."}, "notes": ["A learned potential took the relaxation's first steps, and DFT finished it. No distortion of lower symmetry was looked for, except any that an order of spins or orbitals brings, so the crystal may be unstable against one.", "The hull is built from a list of measured and predicted phases of these elements, in the same method. Most of those were relaxed by a learned potential and then loosely by DFT, which in a few left the potential's cell as it was.", "In our tests the cohesive energies of 22 transition metals missed by 0.4 eV per atom on average, and a compound carries its elements' errors in proportion.", "The states at the Fermi level are averaged over about 0.1 eV.", "The formation energy is relative to ω-Zr (lower in r²SCAN than its usual form) and fcc Rh.", "Our list of phases has no other structure of this formula, so none was compared."], "values": {"formation_energy_eV_per_atom": -0.74, "energy_above_hull_meV_per_atom": 0, "cohesive_energy_eV_per_atom": 6.24, "band_gap_eV": 0.0, "states_at_fermi_level_per_eV_per_atom": 0.81, "unenhanced_sommerfeld_coefficient_mJ_per_K2_per_mol_of_atoms": 1.91, "density_g_per_cm3": 10.95, "volume_Å3_per_atom": 15.17, "magnetic_order": "none", "dimensions_of_bonding": 3, "is_polar": false, "nearest_neighbours_Å": {"Zr–Rh": 2.78}, "neighbours": {"Zr": "12 Rh at 2.78 Å [cuboctahedron]", "Rh": "4 Zr at 2.78 Å and 8 Rh at 2.78 Å [cuboctahedron]"}, "shortest_distances_of_other_pairs_Å": {"Zr–Zr": 3.93}, "lowest_mixture_of_other_formulas": [{"formula": "ZrRh2", "space_group": "Pnma", "share_of_atoms": 0.6, "formation_energy_eV_per_atom": -0.801, "structure_is_from": "OQMD"}, {"formula": "ZrRh7", "space_group": "Fm-3m", "share_of_atoms": 0.4, "formation_energy_eV_per_atom": -0.366, "structure_is_from": "Alexandria"}], "energy_above_that_mixture_meV_per_atom": -113}, "measured": ["Measured at an unlisted temperature: a = 3.920 Å (Institute of Physics Conference Series 37, 85, 1978; COD 1539035). The relaxed volume is 0.8% larger.", "Measured: volume 15.06 Å³/atom (diffraction).", "Measured: volume 15.14 Å³/atom (diffraction)."], "structure": {"cell": {"a": 3.93}, "sites": [["Zr", "1a", 0, 0, 0], ["Rh", "3c", 0, 0.5, 0.5]], "relaxed_in": "r²SCAN", "before_relaxation": {"source": "a measured one from the Crystallography Open Database", "space_group": "Pm-3m", "cell": {"a": 3.92}, "sites": [["Zr", "1a", 0, 0, 0], ["Rh", "3c", 0, 0.5, 0.5]]}}, "notes_on_the_results": {"notes": ["The relaxed crystal is itself among the listed phases, one from the Materials Project, and the Materials Project or the COD lists a sample in its space group.", "No lower state came from starting with parallel or opposed spins."]}, "run_times": {"relaxation_and_ground_state": ["r²SCAN single point, 11 runs: from 1 s (4 atoms, 500 k-points, light settings) to 30 s (8 atoms, 432 k-points, spin-polarised, light settings) on 4 vCPUs (AMD EPYC), summing to 92 s.", "r²SCAN relaxation, 2 runs (4 atoms, 4 steps): 6 s (686 k-points) and 18 s (3,456 k-points) on 4 vCPUs (AMD EPYC).", "r²SCAN single point with band energies (4 atoms, 686 k-points, bands at 140 k-points): 4 s on 4 vCPUs (AMD EPYC).", "Together these used 8.0 vCPU-minutes."]}}